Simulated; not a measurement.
{"series": "Sn in place of Al at the interfaces of CuAl2 (θ phase)", "what_changes": "the other material or the faces that meet", "about": "These values are gathered from the members' own records, and the series may have further members that aren't given here. A pair of members is compared in the methods that have both. The methods disagree on it if two put it in opposite orders, each by more than any stated margin, and it's otherwise too close to tell if one is within that margin. Signs are counted likewise. A percentage is null where the mean size is within the margin. Agreement between methods doesn't show that they're right.", "quantities": [{"quantity": "segregation energy, in eV: the guest's lowest form at the interface less its lowest in the bulk, so negative where it's bound", "methods_and_checks": [{"for": ["coincidence interface of Al-terminated θ-CuAl2(001) with two sheets of graphene"], "about": "r²SCAN+rVV10 relaxations, from a learned potential's search, with the other methods as single points on those structures, scaled to their own lattices. They're at 0 K, with one guest in a small periodic cell. A guest is kept to its named sort of site, in the bulk too, though it may prefer another. In our tests on 6 cases at interfaces, twice the area moved the lowest segregation energy by 0.04 eV on average (8% of the mean size, and at most 0.11 eV), and the change in the work of separation by 0.07 eV on average (8% of the mean size, and at most 0.18 eV). Harder searches on other potentials found a form over 0.05 eV lower, in the bulk or at the interface, in none of 20 random cases, and on the faces in 4 of 20. None of those tests had a compound wire or SiO2. Too few measurements could be compared to pass or fail our segregation energies at interfaces. Against the only one, a loosely measured enthalpy at Al's interface with Al₂O₃, r²SCAN bound the guest too weakly, by 57% of the measured size."}, {"for": ["coincidence interface of Al-terminated θ-CuAl2(001) with TiN(001)"], "about": "r²SCAN relaxations, from a learned potential's search, with the other methods as single points on those structures, scaled to their own lattices. They're at 0 K, with one guest in a small periodic cell. A guest is kept to its named sort of site, in the bulk too, though it may prefer another. In our tests on 6 cases at interfaces, twice the area moved the lowest segregation energy by 0.04 eV on average (8% of the mean size, and at most 0.11 eV), and the change in the work of separation by 0.07 eV on average (8% of the mean size, and at most 0.18 eV). Harder searches on other potentials found a form over 0.05 eV lower, in the bulk or at the interface, in none of 20 random cases, and on the faces in 4 of 20. None of those tests had a compound wire or SiO2. Too few measurements could be compared to pass or fail our segregation energies at interfaces. Against the only one, a loosely measured enthalpy at Al's interface with Al₂O₃, r²SCAN bound the guest too weakly, by 57% of the measured size."}], "members": [{"member": "coincidence interface of Al-terminated θ-CuAl2(001) with two sheets of graphene", "note": "In RPBE+D4, at the interface, the program questioned a state or an energy (dispersion_reference_change).", "r²SCAN+rVV10": -0.75, "rev-vdW-DF2": -0.61, "RPBE+D4": -0.81}, {"member": "coincidence interface of Al-terminated θ-CuAl2(001) with TiN(001)", "r²SCAN": 0.16, "PBEsol": 0.38, "RPBE": 0.17}]}, {"quantity": "change in the ideal work of separation, in eV for each guest, when the interface is parted into two free faces, with the guest on the face of the wire", "methods_and_checks": [{"for": ["coincidence interface of Al-terminated θ-CuAl2(001) with two sheets of graphene"], "about": "r²SCAN+rVV10 relaxations, from a learned potential's search, with the other methods as single points on those structures, scaled to their own lattices. They're at 0 K, with one guest in a small periodic cell. A guest is kept to its named sort of site, in the bulk too, though it may prefer another. In our tests on 6 cases at interfaces, twice the area moved the lowest segregation energy by 0.04 eV on average (8% of the mean size, and at most 0.11 eV), and the change in the work of separation by 0.07 eV on average (8% of the mean size, and at most 0.18 eV). Harder searches on other potentials found a form over 0.05 eV lower, in the bulk or at the interface, in none of 20 random cases, and on the faces in 4 of 20. None of those tests had a compound wire or SiO2. This sort missed its lab check, of the sign of a guest's effect on adhesion. With the guest in the lowest form that counted on either face, r²SCAN (in some cases r²SCAN+rVV10) had the right sign in 12 of 13 cases where it lowers a measured adhesion, and in 6 of 11 where it raises one (3 of 11 before we found values on oxides' faces unsound, and stopped counting them). With the guest kept on the wire's face those were 9 of 13 and 9 of 11. Most of the measurements are loose, and a bare face can be far more reactive than a real one."}, {"for": ["coincidence interface of Al-terminated θ-CuAl2(001) with TiN(001)"], "about": "r²SCAN relaxations, from a learned potential's search, with the other methods as single points on those structures, scaled to their own lattices. They're at 0 K, with one guest in a small periodic cell. A guest is kept to its named sort of site, in the bulk too, though it may prefer another. In our tests on 6 cases at interfaces, twice the area moved the lowest segregation energy by 0.04 eV on average (8% of the mean size, and at most 0.11 eV), and the change in the work of separation by 0.07 eV on average (8% of the mean size, and at most 0.18 eV). Harder searches on other potentials found a form over 0.05 eV lower, in the bulk or at the interface, in none of 20 random cases, and on the faces in 4 of 20. None of those tests had a compound wire or SiO2. This sort missed its lab check, of the sign of a guest's effect on adhesion. With the guest in the lowest form that counted on either face, r²SCAN (in some cases r²SCAN+rVV10) had the right sign in 12 of 13 cases where it lowers a measured adhesion, and in 6 of 11 where it raises one (3 of 11 before we found values on oxides' faces unsound, and stopped counting them). With the guest kept on the wire's face those were 9 of 13 and 9 of 11. Most of the measurements are loose, and a bare face can be far more reactive than a real one."}], "members": [{"member": "coincidence interface of Al-terminated θ-CuAl2(001) with two sheets of graphene", "note": "In RPBE+D4, at the interface, the program questioned a state or an energy (dispersion_reference_change). In RPBE+D4, on the faces, the program questioned a state or an energy (dispersion_reference_change).", "r²SCAN+rVV10": -0.06, "rev-vdW-DF2": -0.13, "RPBE+D4": -0.03}, {"member": "coincidence interface of Al-terminated θ-CuAl2(001) with TiN(001)", "r²SCAN": -1.01, "PBEsol": -1.11, "RPBE": -0.97}]}]}